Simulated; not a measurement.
{"formula": "CsLaCdPo3", "space_group": "Cmcm", "property": "electric field gradients and quadrupole couplings", "method": {"name": "r²SCAN+rVV10", "program": "dft", "known_error": "In our tests on 74 crystals, 83 quadrupole couplings of various elements lay typically 10% from the measured ones, and within 25% four times in five, though small ones can be far off."}, "notes": ["The gradients are for atoms at rest. Vzz is the tensor's principal value of largest size. A coupling is the size of eQVzz/h, for the isotope's tabulated quadrupole moment Q (Stone, IAEA, INDC(NDS)-0833, 2021). A site's number counts its element's sites in the structure's order.", "Spin–orbit coupling is left out, which can move the gradients at and beside Po. In our tests it moved some heavy elements' by next to nothing, and Bi's in Bi₂Se₃ by over half.", "We haven't compared a gradient at Po1 and Po2 with measurement, so the known error doesn't cover it.", "The remaining notes are on the crystal's structure and ground state.", "Nearly all the compounds of Po from which the hull is built are copies of like elements' compounds, so a missing competing phase is likelier than usual.", "Without spin–orbit coupling, the gap in r²SCAN+rVV10 of a compound of Pb, Bi or Po can be far wider than the real one, as it is in PbTe and Bi₂Te₃.", "With spin–orbit coupling a gap in r²SCAN+rVV10 is usually too narrow, so it needn't be nearer the real one than the gap without."], "structure": {"cell": {"a": 4.739, "b": 16.871, "c": 12.394}, "sites": [["Cs", "4c", 0, 0.2511, 0.25], ["La", "4a", 0, 0, 0], ["Cd", "4c", 0, 0.5403, 0.25], ["Po", "4c", 0, 0.9322, 0.25], ["Po", "8f", 0, 0.3675, 0.5527]], "relaxed_in": "r²SCAN+rVV10", "starting_structure": "a guess, made by putting other elements into another crystal's structure, with its cell estimated from like compounds, by learned potentials and a fit to DFT's volumes"}, "values": {"sites": {"Cs": {"Vzz_1e21_V_per_m2": 1.0, "asymmetry": 0.77, "isotope": "133Cs", "quadrupole_coupling_size_MHz": 0.083, "highest_NQR_line_MHz": 0.017}, "La": {"Vzz_1e21_V_per_m2": 3.89, "asymmetry": 0.01, "Vzz_axis": "along c", "isotope": "139La", "quadrupole_coupling_size_MHz": 19.4, "highest_NQR_line_MHz": 4.15}, "Cd": {"Vzz_1e21_V_per_m2": -5.19, "asymmetry": 0.3}, "Po1": {"Vzz_1e21_V_per_m2": -43.0, "asymmetry": 0.72}, "Po2": {"Vzz_1e21_V_per_m2": 64.8, "asymmetry": 0.02}}}, "ground_state": {"method": "r²SCAN+rVV10", "program": "dft", "energy_above_hull_meV_per_atom": 0, "magnetic_order": "none"}, "notes_on_the_results": {"notes": ["Among the atoms of La, Vzz lies along 2 different directions."]}, "run_times": {"this_property": ["r²SCAN+rVV10 single point with electric field gradients (12 atoms, 96 k-points): 31 s on 4 vCPUs (AMD EPYC)."]}}